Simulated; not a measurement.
{"formula": "Ce5ON4", "space_group": "Immm", "property": "band gap", "method": {"name": "HSE06, without phonons or spin–orbit coupling", "program": "dft", "known_error": "In our tests HSE06 left no gap in two magnets that are measured to have one of about 1 eV or more."}, "notes": ["The calculation keeps the crystal's symmetry, so it could miss a gap that needs orbitals or charges to order, or atoms to pair.", "The remaining notes are on the crystal's structure and ground state.", "r²SCAN leaves the 4f electron of trivalent Ce at the Fermi level, which can make an insulator a metal. A partly filled 4f shell has several states in r²SCAN, and a calculation can end in one that is up to 0.1 eV per atom above the lowest.", "r²SCAN can give a metal moments that are too large, or that the real one lacks, and can choose the wrong order."], "caution": "Some of these results are doubtful; see the notes after them.", "values": {"band_gap_eV": 0.0, "sizes_of_the_largest_moments_within_atomic_spheres_μB": {"Ce": 0.91}}, "structure": {"cell": {"a": 3.586, "b": 5.085, "c": 17.937}, "sites": [["Ce", "2a", 0, 0, 0], ["Ce", "4i", 0, 0, 0.2], ["Ce", "4i", 0, 0, 0.3981], ["O", "2d", 0.5, 0, 0.5], ["N", "4j", 0.5, 0, 0.0992], ["N", "4j", 0.5, 0, 0.3021]], "relaxed_in": "r²SCAN", "starting_structure": "a calculated one from the Alexandria database"}, "ground_state": {"method": "r²SCAN", "program": "dft", "energy_above_hull_meV_per_atom": 4, "band_gap_eV": 0.0, "magnetic_order": "antiferromagnetic", "kind_of_order_is_decided_in_this_method": false}, "notes_on_the_results": {"notes": ["The moments change markedly in HSE06: one on Ce is 0.91 μB and has turned over, against 0.67 μB in r²SCAN.", "HSE06's run for the gap ends with other moments than the ground state's: the net moment per formula unit goes from 0.00 to 1.06 μB.", "The remaining notes are on the crystal's structure and ground state.", "The magnetic order is undecided, since the lowest states are too close to rank with confidence."]}, "run_times": {"this_property": ["HSE06 single point with band energies (20 atoms, 72 k-points, bands at 9 k-points, spin-polarised): 57 min on 16 vCPUs (Intel Xeon).", "HSE06 single point with band energies (20 atoms, 72 k-points, bands at 9 k-points, spin-polarised): 20 min on 32 vCPUs (Intel Xeon).", "PBEsol+U single point, 2 runs (20 atoms, 12 k-points, spin-polarised): 60 s to 2.0 min each on 4 vCPUs (Intel Xeon).", "PBEsol+U search for the lowest filling of the orbitals (20 atoms, 12 k-points, spin-polarised, light settings): 20 min on 4 vCPUs (Intel Xeon).", "Together these used 27 vCPU-hours."]}}